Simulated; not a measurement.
{"material": "amorphous SiO₂/largely crystalline HfO₂ with an oxide layer of 50% Ra and 50% Zr, at 10.9×10¹⁴ cations/cm²", "family": "thinner and thicker dipole layers between amorphous silica and largely crystalline hafnia", "design": {"dopant": "Ra", "codopant": "Zr", "share": 50, "cations": 12}, "added_cations_1e14_per_cm2": {"Ra": 5.44, "Zr": 5.44}, "method": "Learned potentials made this structure. NEP89 quenched the two films, and PET-MAD relaxed them, and then, with every mass set to 25 u, melted the middle of the stack at 5000 K, held it at 3200 K for 4.5 ps, cooled it to 1400 K in 9 ps and then to 100 K, and relaxed it. r²SCAN at 500 eV (PAW, Γ point, dipole correction) then relaxed it for up to 12 steps, towards 0.12 eV/Å. Atoms tagged 0 stayed where the potentials put them, and those tagged 2 moved as one body. The undoped stacks' and crystalline oxides' values were calculated beforehand in the DFT code, with the same PAW files. A threshold shift is the vacuum step of a blank, which is the same stack with a layer of HfO₂, less this stack's. The blank's layer has as many cations as this one. What HSE06 adds to the blank is taken from a blank with eight. No cell was tested for whether bonds still join the silica to the hafnia.", "check_against_measurements": "At this dose the method failed its check. With La, Al and Y, mean shifts from the blank were 0.37 V off, where predicting no shift gives 0.29, though the three came out in the measured order. From the stack with no layer, which wasn't the check's zero, they were 0.20 V off. The measured values were interpolated or scaled from other doses, and the other elements and quantities are unchecked at this one. No measured shift was compared for Ra. No measured shift was compared for Zr.", "limits": "There is no silicon channel, gate metal or fixed charge, and the layer was put at the interface by hand. The potentials have no explicit long-range electrostatics. PET-MAD's energies favour large dipoles more than r²SCAN's do, so it probably exaggerates differences between layers. The slab's free faces can set its gap. The melt's height is fixed by an assumed volume for each oxide, which the added thickness mostly repeats.", "note": "This is one small glass. Its step scatters from glass to glass by 0.6 to 1.2 V, depending on the layer, so only the mean of many is a prediction. A state's shares are as the DFT code divides it among the atoms, and another division would give other shares.", "zero_of_the_shifts": "The blank only adds HfO₂ to HfO₂, which should shift nothing, yet its vacuum step lies 0.41 ± 0.05 V from that of the stack with no layer, for an unknown cause. So the zero of these shifts is unsure by about that much, and those from the blank were mostly more negative than the measured ones.", "threshold_shift_of_all_cells_V": {"mean": -0.946, "standard_error": 0.072, "cells": 127, "mean_from_the_stack_with_no_layer": -0.534}, "r2SCAN": {"vacuum_step_hafnia_less_silica_eV": -0.768, "slab_gap_eV": 4.14, "highest_filled_state_shares": {"O": 0.92, "Si": 0.0, "Hf": 0.04, "Ra": 0.04, "Zr": 0.0}, "lowest_empty_state_shares": {"O": 0.55, "Si": 0.0, "Hf": 0.33, "Ra": 0.09, "Zr": 0.02}, "threshold_shift_V": -1.072, "largest_force_left_eV_per_angstrom": 0.096, "dopants": {"Ra": {"effective_coordination_number": 6.65, "oxygen_bond_angstrom": 2.837, "share_of_its_oxygens_on_Si": 0.09, "share_of_its_oxygens_on_Hf": 0.76}, "Zr": {"effective_coordination_number": 5.02, "oxygen_bond_angstrom": 2.075, "share_of_its_oxygens_on_Si": 0.3, "share_of_its_oxygens_on_Hf": 0.39}}, "Si_O_Si_bridges": 45, "oxygens_on_one_Si": 6, "O_O_bonds": 0}, "structure_from_the_learned_potentials": {"cell_angstrom": [10.5, 10.5, 31.0], "elements": "O O O O O Si Si O O O O O O O Si O O Si O O O Si Si Si Si O O Si O O O Si O Si O O O O O O O Si O O O Si O Si O O Si Si O O Si O Si O O Si Si O O O Si O Si O O Si O Si O O O O Hf Hf O Hf Hf O O O O O O O O Hf O O Hf Hf O Hf O Hf Hf O O O Hf O Hf Hf O Hf O Hf O O O O Hf O Hf Hf O Hf O Hf O Hf O O O O O O O O O O O O O O O Hf Hf Hf O O Ra Zr O O Ra O Zr O O Ra O Ra O O O O Zr Zr O O O O Ra Ra O O Zr O O Zr", "tags": "000100001100000111100001011101001111100100100110101111101101001110011110211212212211111222212122211111211222112122121222111211122212112221212112111111111111111111111111111111", "positions_angstrom": [[8.595, 2.858, 5.123], [7.49, 2.323, 7.433], [4.572, 2.184, 7.717], [4.929, 6.063, 11.532], [8.938, 7.068, 8.374], [7.246, 3.088, 6.024], [4.482, 1.883, 6.128], [7.182, 4.684, 6.307], [8.325, 3.176, 11.514], [4.861, 0.154, 9.356], [0.291, 10.341, 7.787], [3.583, 8.041, 5.671], [9.866, 8.601, 6.081], [5.073, 6.066, 6.235], [10.054, 2.414, 5.725], [10.24, 4.857, 11.471], [2.904, 1.673, 20.217], [4.728, 1.773, 9.299], [3.419, 3.777, 12.221], [5.875, 2.416, 5.444], [7.478, 7.368, 6.273], [3.532, 6.531, 6.275], [8.811, 2.454, 8.355], [5.512, 7.605, 11.122], [6.568, 6.095, 6.81], [8.992, 3.84, 9.145], [2.631, 9.751, 10.462], [2.694, 2.375, 11.56], [2.935, 6.519, 7.796], [3.42, 4.827, 9.794], [10.207, 0.818, 5.387], [3.209, 9.513, 6.259], [6.136, 3.165, 12.784], [10.194, 9.048, 11.651], [0.932, 9.867, 12.32], [6.87, 3.753, 16.512], [8.974, 1.15, 9.289], [2.65, 5.409, 5.461], [6.499, 6.269, 8.431], [6.0, 2.4, 10.165], [4.184, 0.282, 5.883], [2.167, 3.931, 6.002], [1.043, 5.916, 9.521], [8.343, 9.506, 7.9], [10.048, 2.59, 7.335], [7.672, 6.778, 9.409], [3.352, 2.18, 10.089], [9.527, 10.202, 8.797], [8.039, 5.71, 10.552], [0.786, 3.398, 5.299], [3.576, 5.197, 11.356], [2.568, 9.96, 12.074], [9.935, 9.375, 10.104], [4.461, 8.11, 9.978], [0.779, 6.114, 11.117], [2.064, 4.099, 7.637], [3.782, 9.441, 9.355], [5.624, 8.25, 12.573], [1.741, 9.798, 5.663], [8.898, 4.385, 10.629], [8.673, 8.107, 7.105], [3.147, 9.31, 7.861], [0.008, 7.43, 11.68], [7.461, 0.067, 14.504], [8.25, 0.36, 13.137], [3.262, 2.797, 5.598], [2.335, 5.307, 8.708], [6.954, 7.86, 10.371], [7.249, 0.873, 11.965], [6.832, 2.389, 11.592], [8.956, 9.473, 12.59], [0.245, 10.005, 6.197], [3.901, 2.718, 25.81], [5.029, 2.71, 22.183], [4.941, 6.193, 22.017], [1.46, 2.717, 25.871], [9.327, 10.394, 18.77], [2.609, 4.467, 25.445], [9.109, 7.966, 23.856], [4.41, 9.098, 17.244], [0.02, 6.216, 24.346], [9.15, 9.722, 25.807], [8.087, 9.81, 20.354], [1.252, 2.543, 14.514], [5.463, 1.072, 20.107], [5.426, 9.81, 22.017], [5.926, 6.002, 14.662], [9.149, 2.721, 25.809], [6.708, 2.719, 25.864], [2.608, 0.966, 25.444], [6.389, 0.969, 24.046], [0.427, 6.516, 22.09], [7.855, 4.468, 25.438], [1.692, 8.269, 22.118], [1.459, 9.715, 25.869], [0.022, 2.718, 24.341], [9.112, 0.975, 23.853], [2.224, 10.281, 19.308], [4.173, 0.826, 21.674], [0.162, 9.406, 22.21], [4.07, 9.061, 19.31], [6.236, 9.94, 17.797], [2.608, 7.965, 25.447], [2.507, 7.103, 20.655], [2.531, 6.499, 16.558], [5.27, 6.219, 24.336], [6.385, 4.469, 24.047], [7.856, 7.968, 25.439], [3.121, 0.189, 17.523], [4.116, 4.43, 21.692], [3.861, 0.969, 23.859], [0.236, 3.906, 19.52], [6.709, 6.219, 25.862], [3.902, 9.721, 25.816], [4.373, 6.927, 19.907], [3.86, 7.973, 23.86], [0.937, 5.692, 20.243], [7.858, 0.969, 25.436], [1.137, 0.968, 24.055], [0.024, 9.716, 24.34], [4.543, 4.915, 19.736], [1.076, 2.57, 20.652], [8.413, 1.608, 18.969], [5.271, 2.718, 24.338], [3.197, 8.408, 15.804], [10.475, 2.574, 22.204], [0.724, 9.088, 18.572], [1.135, 4.469, 24.059], [1.461, 6.216, 25.877], [3.904, 6.219, 25.813], [2.67, 9.9, 21.331], [6.709, 9.719, 25.864], [9.299, 0.18, 16.733], [9.363, 5.714, 16.806], [9.106, 4.474, 23.854], [3.857, 4.472, 23.857], [9.15, 6.218, 25.818], [4.183, 7.011, 17.783], [1.137, 7.963, 24.058], [10.257, 7.341, 17.854], [5.27, 9.719, 24.341], [6.159, 9.729, 19.867], [8.588, 8.51, 17.914], [6.386, 7.97, 24.048], [7.99, 1.954, 21.547], [10.351, 3.239, 13.217], [3.266, 6.089, 14.633], [9.389, 1.465, 13.519], [9.448, 3.02, 17.105], [1.501, 6.337, 18.369], [9.681, 6.123, 14.893], [3.034, 1.01, 12.406], [3.184, 8.972, 13.158], [1.129, 10.231, 15.18], [0.509, 0.94, 19.492], [8.197, 7.342, 21.56], [0.706, 5.016, 14.049], [2.242, 6.04, 11.806], [2.202, 4.25, 21.226], [0.734, 7.294, 15.978], [6.355, 4.106, 14.578], [7.725, 9.414, 16.084], [8.646, 4.433, 14.263], [9.694, 6.491, 19.592], [6.211, 7.645, 19.812], [2.414, 4.478, 16.565], [4.715, 2.724, 17.843], [6.819, 6.261, 17.356], [1.124, 2.661, 11.676], [8.601, 7.856, 15.18], [2.682, 4.053, 14.664], [5.763, 8.523, 15.733], [4.493, 3.345, 15.076], [4.598, 7.665, 14.219]]}, "structure_after_r2SCAN": {"cell_angstrom": [10.5, 10.5, 31.0], "elements": "O O O O O Si Si O O O O O O O Si O O Si O O O Si Si Si Si O O Si O O O Si O Si O O O O O O O Si O O O Si O Si O O Si Si O O Si O Si O O Si Si O O O Si O Si O O Si O Si O O O O Hf Hf O Hf Hf O O O O O O O O Hf O O Hf Hf O Hf O Hf Hf O O O Hf O Hf Hf O Hf O Hf O O O O Hf O Hf Hf O Hf O Hf O Hf O O O O O O O O O O O O O O O Hf Hf Hf O O Ra Zr O O Ra O Zr O O Ra O Ra O O O O Zr Zr O O O O Ra Ra O O Zr O O Zr", "tags": "000100001100000111100001011101001111100100100110101111101101001110011110211212212211111222212122211111211222112122121222111211122212112221212112111111111111111111111111111111", "positions_angstrom": [[8.595, 2.858, 5.123], [7.49, 2.323, 7.433], [4.572, 2.184, 7.717], [4.935, 6.029, 11.49], [8.938, 7.068, 8.374], [7.246, 3.088, 6.024], [4.482, 1.883, 6.128], [7.182, 4.684, 6.307], [8.325, 3.133, 11.456], [4.896, 0.121, 9.318], [0.291, 10.341, 7.787], [3.583, 8.041, 5.671], [9.866, 8.601, 6.081], [5.073, 6.066, 6.235], [10.054, 2.414, 5.725], [10.241, 4.82, 11.427], [2.742, 1.583, 20.053], [4.753, 1.739, 9.283], [3.447, 3.732, 12.178], [5.875, 2.416, 5.444], [7.478, 7.368, 6.273], [3.532, 6.531, 6.275], [8.811, 2.454, 8.355], [5.514, 7.581, 11.104], [6.568, 6.095, 6.81], [8.968, 3.856, 9.112], [2.656, 9.739, 10.442], [2.709, 2.334, 11.538], [2.935, 6.519, 7.796], [3.431, 4.803, 9.763], [10.207, 0.818, 5.387], [3.209, 9.513, 6.259], [6.117, 3.012, 12.713], [10.209, 9.009, 11.622], [0.936, 9.838, 12.278], [6.806, 3.612, 16.391], [8.988, 1.153, 9.283], [2.65, 5.409, 5.461], [6.499, 6.269, 8.431], [6.049, 2.368, 10.083], [4.184, 0.282, 5.883], [2.167, 3.931, 6.002], [1.042, 5.898, 9.504], [8.343, 9.506, 7.9], [10.048, 2.59, 7.335], [7.674, 6.772, 9.412], [3.386, 2.135, 10.075], [9.527, 10.202, 8.797], [8.03, 5.696, 10.552], [0.786, 3.398, 5.299], [3.59, 5.15, 11.33], [2.575, 9.93, 12.057], [9.954, 9.356, 10.077], [4.477, 8.076, 9.94], [0.786, 6.072, 11.105], [2.064, 4.099, 7.637], [3.803, 9.422, 9.348], [5.622, 8.214, 12.552], [1.741, 9.798, 5.663], [8.89, 4.368, 10.613], [8.673, 8.107, 7.105], [3.147, 9.31, 7.861], [0.034, 7.399, 11.636], [7.354, -0.039, 14.374], [8.23, 0.263, 13.07], [3.262, 2.797, 5.598], [2.335, 5.307, 8.708], [6.959, 7.859, 10.358], [7.303, 0.781, 11.828], [6.862, 2.301, 11.521], [8.954, 9.378, 12.544], [0.245, 10.005, 6.197], [3.685, 2.636, 25.655], [4.839, 2.638, 22.048], [4.771, 6.11, 21.922], [1.243, 2.636, 25.716], [9.182, 10.347, 18.662], [2.392, 4.385, 25.29], [8.893, 7.885, 23.701], [4.317, 9.012, 17.15], [-0.196, 6.134, 24.191], [8.933, 9.64, 25.652], [7.938, 9.76, 20.232], [1.196, 2.465, 14.5], [5.321, 1.01, 19.996], [5.234, 9.732, 21.887], [5.889, 5.888, 14.576], [8.933, 2.64, 25.654], [6.491, 2.637, 25.709], [2.391, 0.885, 25.289], [6.172, 0.888, 23.89], [0.266, 6.419, 21.952], [7.638, 4.387, 25.283], [1.523, 8.171, 21.981], [1.243, 9.634, 25.714], [-0.194, 2.637, 24.185], [8.895, 0.893, 23.698], [2.079, 10.212, 19.159], [3.998, 0.75, 21.512], [-0.011, 9.304, 22.054], [3.932, 8.999, 19.197], [6.103, 9.93, 17.687], [2.392, 7.884, 25.291], [2.37, 7.005, 20.535], [2.438, 6.422, 16.47], [5.054, 6.138, 24.181], [6.168, 4.388, 23.892], [7.639, 7.886, 25.283], [2.984, 0.086, 17.364], [3.944, 4.351, 21.534], [3.645, 0.888, 23.704], [0.074, 3.844, 19.36], [6.492, 6.138, 25.707], [3.685, 9.64, 25.661], [4.249, 6.858, 19.816], [3.643, 7.891, 23.704], [0.78, 5.609, 20.091], [7.642, 0.888, 25.281], [0.92, 0.886, 23.9], [-0.193, 9.635, 24.185], [4.491, 4.839, 19.623], [0.894, 2.497, 20.481], [8.303, 1.558, 18.863], [5.054, 2.637, 24.182], [3.138, 8.303, 15.696], [10.312, 2.497, 22.043], [0.581, 9.009, 18.462], [0.918, 4.388, 23.904], [1.245, 6.135, 25.722], [3.688, 6.138, 25.658], [2.494, 9.805, 21.186], [6.493, 9.638, 25.709], [9.177, 0.087, 16.622], [9.257, 5.637, 16.68], [8.89, 4.393, 23.699], [3.641, 4.391, 23.701], [8.933, 6.136, 25.663], [4.077, 6.938, 17.698], [0.92, 7.881, 23.902], [10.117, 7.273, 17.718], [5.054, 9.638, 24.186], [6.034, 9.667, 19.746], [8.433, 8.408, 17.784], [6.17, 7.888, 23.892], [7.746, 1.907, 21.434], [10.328, 3.153, 13.197], [3.233, 5.981, 14.558], [9.37, 1.356, 13.452], [9.4, 2.912, 16.93], [1.383, 6.272, 18.246], [9.593, 6.041, 14.791], [3.039, 0.976, 12.394], [3.185, 8.91, 13.102], [1.08, 10.123, 15.129], [0.386, 0.9, 19.268], [8.068, 7.261, 21.416], [0.666, 4.941, 13.985], [2.253, 5.986, 11.775], [2.045, 4.155, 21.063], [0.652, 7.214, 15.857], [6.322, 3.984, 14.511], [7.638, 9.303, 15.972], [8.631, 4.295, 14.151], [9.559, 6.423, 19.444], [6.07, 7.59, 19.719], [2.399, 4.389, 16.511], [4.632, 2.527, 17.707], [6.708, 6.093, 17.355], [1.144, 2.64, 11.63], [8.56, 7.791, 15.042], [2.66, 3.963, 14.623], [5.703, 8.392, 15.681], [4.445, 3.207, 14.956], [4.576, 7.554, 14.167]]}, "run_times": ["melt and quench of 2 cells with the learned potential PET-MAD, 64 runs (174 atoms): 2,303 to 6,166 s each on 4 vCPUs (AMD EPYC, Intel Xeon).", "r²SCAN relaxation, 127 runs (174 atoms): 258 to 2,136 s each on 16 vCPUs (AMD EPYC, Intel Xeon).", "HSE06 single point, 4 runs (174 atoms): 678 to 1,135 s each on 16 vCPUs (AMD EPYC)."]}